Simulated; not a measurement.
{"formula": "KTl(SeH)2", "space_group": "I4/m", "property": "spin–orbit splittings at the band edges", "method": {"name": "r²SCAN with spin–orbit coupling", "program": "dft", "known_error": "In our tests on 11 semiconductors with no atom heavier than tellurium, r²SCAN's split-off energies were typically 5% under the measured ones (in Carrier and Wei, arXiv:cond-mat/0403409), while its gaps are usually too narrow, and its spin splittings have had only one test against measurement (Sakano et al., arXiv:1205.3005)."}, "notes": ["The bands, and so the gap, were made self-consistent with spin–orbit coupling, with no atom moved.", "The crystal has an inversion, which with time reversal keeps every level twofold, so no band's spins are split.", "Coordinates of k are in the reciprocal axes of the conventional cell.", "The remaining notes are on the crystal's structure and ground state.", "The gap in r²SCAN is typically 20 to 30% too narrow, by our tests.", "With spin–orbit coupling a gap in r²SCAN is usually too narrow, so it needn't be nearer the real one than the gap without."], "values": {"r²SCAN_gap_without_the_coupling_eV": 2.13, "r²SCAN_gap_with_the_coupling_eV": 1.88, "valence_top_at": "zone-boundary point k = (0, 0, 1)", "conduction_bottom_at": "zone-boundary point k = (0, 0, 1)", "valence_spin_splitting_meV": 0, "valence_spin_splitting_coefficient_α_eV_Å": 0, "conduction_spin_splitting_meV": 0, "conduction_spin_splitting_coefficient_α_eV_Å": 0}, "structure": {"cell": {"a": 7.904, "c": 8.962}, "sites": [["K", "4d", 0, 0.5, 0.25], ["Tl", "4e", 0, 0, 0.2202], ["H", "8h", 0.2513, 0.3965, 0], ["Se", "8h", 0.209, 0.7432, 0]], "relaxed_in": "r²SCAN", "starting_structure": "a calculated one, made by putting other elements into a structure from the Materials Project or the Crystallography Open Database and relaxing it with the learned potential PET-OMat"}, "ground_state": {"method": "r²SCAN", "program": "dft", "energy_above_hull_meV_per_atom": 12, "magnetic_order": "none"}, "notes_on_the_results": {"notes": ["Without the coupling, neither edge is a threefold level that lies clear of the other bands, so no split-off energy is given."]}, "run_times": {"this_property": ["r²SCAN+SOC single point with band energies (12 atoms, 32 k-points, with a search for the band edges over many further k-points): 5 s on 16 vCPUs (AMD EPYC)."]}}